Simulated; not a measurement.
{"material": "amorphous Zn₄₀Ga₂₄Si₂₁Sn₁₅ oxide", "nominal_atomic_percent": {"Ga": 9.68, "O": 59.68, "Si": 8.47, "Sn": 6.05, "Zn": 16.13}, "how_its_cells_were_made": "The learned potential PET-MAD-S 1.6 cooled 6 melts of about 102 atoms (starting temperature 3300 to 4100 K) at 72 to 90 K/ps, with its pressure corrected to DFT's, to 45% of their starting temperature, and then to 300 K in a few ps. VASP, in r²SCAN+rVV10 without spin, then relaxed each glass's atoms and volume at 0 K. Springs kept the hot anions from pairing. So fast a quench leaves more disorder than a real glass has, and the composition may really crystallise or unmix.", "cell": "Number 5 of 6. One cell's values scatter about the glass's.", "atoms_in_the_cell": {"Ga": 10, "O": 62, "Si": 9, "Sn": 6, "Zn": 17}, "structure": {"method": "A learned potential's quench, last relaxed in r²SCAN+rVV10 by our DFT code.", "cubic_cell_side_angstrom": 10.889, "positions_angstrom": {"Ga": [[4.87, 8.04, 10.45], [6.4, 5.19, 10.55], [10.67, 8.18, 1.77], [5.83, 6.86, 2.15], [2.41, 3.15, 4.06], [7.27, 3.67, 3.81], [1.64, 5.96, 3.34], [8.19, 8.64, 3.19], [9.15, 5.46, 1.56], [4.88, 5.16, 4.54]], "O": [[5.16, 8.52, 1.47], [9.62, 0.18, 4.72], [4.89, 1.53, 10.27], [9.84, 2.79, 4.72], [3.18, 4.88, 3.76], [10.58, 6.41, 2.25], [5.74, 4.34, 2.93], [3.26, 3.58, 0.96], [9.0, 9.14, 1.56], [7.81, 6.96, 7.23], [5.82, 2.12, 6.66], [10.39, 7.7, 10.82], [4.89, 9.82, 9.55], [1.06, 9.53, 2.15], [6.21, 1.45, 1.79], [1.84, 3.58, 5.89], [1.14, 7.03, 4.8], [5.08, 6.12, 0.57], [6.89, 10.74, 7.67], [3.77, 10.72, 1.0], [2.79, 0.37, 9.28], [9.92, 6.15, 8.22], [10.05, 8.47, 3.78], [2.99, 8.33, 10.83], [8.5, 1.66, 6.68], [6.26, 3.57, 0.42], [7.41, 1.88, 4.31], [7.31, 10.69, 0.02], [4.23, 4.88, 6.3], [6.44, 5.04, 8.69], [9.01, 1.94, 10.76], [10.4, 3.94, 0.88], [9.26, 8.69, 8.68], [3.52, 9.02, 3.79], [1.26, 1.91, 3.21], [6.72, 7.9, 9.91], [0.76, 4.34, 3.53], [6.69, 4.68, 5.24], [1.93, 5.31, 10.2], [6.66, 9.79, 3.35], [5.38, 8.16, 6.61], [4.07, 2.27, 3.71], [3.32, 3.6, 8.24], [7.68, 6.95, 2.14], [0.83, 2.3, 10.3], [4.56, 10.56, 5.38], [10.61, 10.23, 10.21], [1.8, 5.7, 7.39], [7.62, 8.01, 4.82], [10.02, 1.01, 2.16], [2.48, 6.93, 2.07], [2.77, 9.01, 6.46], [1.76, 10.75, 4.86], [9.69, 5.88, 5.05], [5.24, 6.9, 3.89], [8.23, 5.63, 10.8], [1.02, 8.27, 8.7], [10.0, 3.81, 9.11], [8.67, 4.06, 2.7], [4.25, 7.25, 8.83], [10.26, 8.02, 6.38], [7.16, 2.36, 8.79]], "Si": [[9.27, 7.48, 7.58], [10.65, 8.73, 9.59], [2.78, 4.46, 6.95], [7.08, 1.41, 7.47], [8.84, 1.54, 5.11], [4.03, 0.17, 10.26], [3.06, 9.89, 5.12], [10.43, 7.33, 4.89], [10.24, 2.95, 10.45]], "Sn": [[3.05, 8.92, 1.82], [4.84, 2.86, 1.86], [5.72, 8.75, 4.81], [10.43, 2.94, 2.68], [0.34, 0.07, 3.51], [6.89, 1.78, 10.67]], "Zn": [[9.22, 0.02, 0.66], [0.5, 5.24, 8.98], [5.33, 3.67, 7.72], [2.57, 3.33, 10.01], [8.23, 7.74, 0.2], [8.45, 4.93, 8.78], [7.01, 9.7, 9.19], [4.17, 9.09, 7.82], [3.07, 5.53, 0.89], [2.41, 7.06, 9.48], [1.1, 0.49, 9.84], [5.96, 10.41, 1.65], [5.34, 1.42, 4.93], [1.53, 7.6, 6.82], [5.98, 6.87, 7.95], [7.75, 6.21, 5.41], [10.89, 4.34, 5.4]]}}, "density": {"method": "The volume that VASP's r²SCAN+rVV10 gave after the learned potential's quench.", "known_error": "It was 4% from the measured density (root mean square) in 45 oxide glasses and dense films.", "g_per_cm3": 4.84}, "thermal_conductivity": {"method": "Calculated by the harmonic theory of Allen and Feldman, in r²SCAN+rVV10 without spin, by our plane-wave PAW DFT code. That relaxed the cell's atoms again at its volume, to 0.003 eV/Å, and found its force constants by perturbation theory, at 500 eV and Γ. They were interpolated to 4×4×4 wavevectors, with the long-ranged forces of the Born charges. A mode's diffusivity sums its couplings to the others by the heat flux, and we gave that sum's delta function a Gaussian's standard deviation of 1.1 meV, which is four spacings of the lower half of the modes. The modes have Bose–Einstein statistics, and the structure is frozen at every temperature. Anharmonicity, the long free paths of sound waves, any electrons' heat and a film's interfaces are left out.", "known_error": "It usually reads low, and it failed its check on films. For about 55 bulk oxide glasses at room temperature, it gave a median 0.8 of the measured value, and 0.65 to 1.1 for eight in ten. About a quarter of those were measured as diffusivities, which we multiplied by our own heat capacities. For 19 oxide and nitride films the median was 0.8 too, but that range was 0.5 to 1.6, and it predicted the changes between one laboratory's films no better than assuming none. In–Zn and In–Ga–Zn oxides read 0.45 to 0.75, and no oxide of Hf or Zr could be checked. Other temperatures are nearly unchecked, and the cold values can be much lower still, as Si₃N₄'s was at 100 K.", "at_300_k_w_per_m_k": 0.714, "along_x_y_and_z_at_300_k_w_per_m_k": [0.782, 0.641, 0.72], "by_temperature_w_per_m_k": {"100 K": 0.415, "150 K": 0.538, "200 K": 0.62, "250 K": 0.675, "300 K": 0.714, "400 K": 0.764, "500 K": 0.792, "600 K": 0.809}}, "dielectric_response": {"method": "Perturbation theory in r²SCAN+rVV10 by our DFT code, on a shifted 2×2×2 mesh, with the ions' part from the harmonic modes at Γ. One soft mode can dominate that part in a cell.", "known_error": "These weren't themselves checked against measurements. In 356 oxide cells both constants were a median 2% above those of a method in VASP, whose static constant erred by about 25% against measured oxides. That one was 1.6 to 1.8 times too high for five of nine films with much La or Zr, and only 0.4 to 0.6 of the four highest measured constants, those of Nb₂O₅, SrTa₂O₆, LaLuO₃ and a bismuth borate.", "electronic_dielectric_constant": 3.39, "static_dielectric_constant": 11.0, "mean_born_charges_e": {"Ga": 2.88, "O": -1.89, "Si": 3.2, "Sn": 3.86, "Zn": 2.15}}, "run_times": ["r²SCAN+rVV10 relaxation, perturbation theory with a field and Allen–Feldman sums in our DFT code (104 atoms): 633 s on 16 vCPUs (AMD EPYC)."]}